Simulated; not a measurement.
{"formula": "MnPd6Al", "space_group": "P4/mmm", "property": "magnetic moments under pressure", "method": {"name": "r²SCAN, from cells of slightly less and more volume with the shape and atoms relaxed, at 0 K", "program": "dft", "known_error": "In our tests of r²SCAN on three strongly magnetic metals, the net moment's fall with pressure was within 12% of the measured one in two of them, but three times too small in YFe₂, and in 29 crystals whose d ln m/d ln V was 1 or more, another meta-GGA found no magnetic order in half, and typically differed by a factor of two in the rest."}, "notes": ["The remaining notes are on the crystal's structure and ground state.", "r²SCAN can give a metal moments that are too large, or that the real one lacks, and can choose the wrong order."], "structure": {"cell": {"a": 3.903, "c": 7.699}, "sites": [["Mn", "1a", 0, 0, 0], ["Pd", "1c", 0.5, 0.5, 0], ["Pd", "1d", 0.5, 0.5, 0.5], ["Pd", "4i", 0, 0.5, 0.2543], ["Al", "1b", 0, 0, 0.5]], "relaxed_in": "r²SCAN", "starting_structure": "a calculated one from the Alexandria database"}, "values": {"log_moment_slope_with_log_volume": 0.37, "hydrostatic_bulk_modulus_GPa": 171}, "ground_state": {"method": "r²SCAN", "program": "dft", "energy_above_hull_meV_per_atom": 27, "magnetic_order": "ferromagnetic"}, "notes_on_the_results": {"notes": ["With 2% less and more volume (steps of 0.02 in ln V), and the shape and atoms relaxed, in the same magnetic order, the pressure changes by +3.59 and −3.23 GPa, which is a bulk modulus of 171 GPa. Each 1% of volume changes a by 0.34% and c by 0.32%.", "The integral of the spin density's size, which is 0.65 μB per atom, changes by −0.74% when squeezed and by +0.74% when stretched, so d ln m/d ln V is 0.37. The net moment changes by −0.043 and +0.044 μB per formula unit."]}, "run_times": {"this_property": ["r²SCAN relaxation in a fixed cell, 7 runs (8 atoms, 810 k-points, spin-polarised): from 10 s to 31 s (both of those: 3 steps) on 16 vCPUs (AMD EPYC), summing to 2.1 min."]}}